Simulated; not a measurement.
{"formula": "Na2Se2", "space_group": "P6_3/mmc", "property": "Bader charges", "method": {"name": "r²SCAN+rVV10, with Bader's analysis of the density", "program": "our DFT code", "known_error": "In our tests on over 100 crystals, our DFT code's and VASP's mean charges of an element differed by 0.01 e in the median, and by about 0.3 e at most, in perchlorates, where our DFT code's match a calculation with all the electrons."}, "notes": ["A Bader charge is not an oxidation state: in a salt it's usually smaller, and in an alloy it also counts how the atoms share the space.", "Our own script averages the atoms' charges, and gives any maximum of the density on a bond between two like atoms of a non-metal or metalloid to those atoms."], "caution": "The crystal's structure or ground state is in some doubt; see the notes after the results.", "structure": {"cell": {"a": 4.626, "c": 10.668}, "sites": [["Na", "2a", 0, 0, 0], ["Na", "2c", "1/3", "2/3", 0.25], ["Se", "4f", "1/3", "2/3", 0.6354]], "relaxed_in": "r²SCAN+rVV10", "starting_structure": "a calculated one from the Materials Project"}, "values": {"mean_charges_e": {"Na": 0.85, "Se": -0.85}, "mean_basin_volumes_Å3": {"Na": 9.7, "Se": 39.7}}, "ground_state": {"method": "r²SCAN+rVV10", "program": "our DFT code", "energy_above_hull_meV_per_atom": 0, "magnetic_order": "none"}, "notes_on_the_results": {"notes": ["The remaining notes are on the crystal's structure and ground state.", "Only estimates put some other structures of this formula higher, so one may still be lower. They rest partly on a stored DFT result in our DFT code's r²SCAN, shifted by a fit to the scale of our DFT code's r²SCAN+rVV10, and partly on a structure that a learned potential relaxed, and DFT didn't.", "At its size, the gap in r²SCAN+rVV10 is typically 20 to 40% too narrow, by our tests, and can be under half the real one."]}, "run_times": {"this_property": ["Our DFT code, r²SCAN+rVV10 single point with Bader charges (8 atoms, 256 k-points): 11 s on 4 vCPUs (AMD EPYC)."]}}